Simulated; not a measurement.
{"formula": "Ta3B4", "space_group": "Immm", "property": "surface energy and work function", "of": {"face": "(1 1 2)", "termination": "B, with TaB at 0.22 Å beneath it as cut"}, "method": {"name": "r²SCAN on a slab", "program": "dft", "known_error": "In our r²SCAN tests, work functions were 0.2 eV too low on average and up to 0.7 (37 faces of 16 crystals), and five elements' mean surface energies within 21% of measurement; compounds' are untested."}, "notes": ["The surface stress is rough: in our test on one face of a metal, it went from 0.8 to 1.9 N/m with the mesh and the thickness.", "The cut breaks 35.9 Ta–B (2.36 to 2.49 Å), 29.9 Ta–Ta (2.91 to 3.29 Å) and 6.0 B–B (1.84 Å) bonds per nm², for the two new faces together.", "The slab is bare and stoichiometric. A learned potential (PET-OMat) chose its cut and starting positions, from which r²SCAN relaxed it. A reconstruction may have been missed, and no other thickness was tried.", "The values leave out spin–orbit coupling."], "structure": {"cell": {"a": 3.134, "b": 3.285, "c": 14.01}, "sites": [["Ta", "2a", 0, 0, 0], ["Ta", "4j", 0.5, 0, 0.1852], ["B", "4i", 0, 0, 0.4358], ["B", "4j", 0.5, 0, 0.3666]], "relaxed_in": "r²SCAN", "starting_structure": "a calculated one from the Materials Project", "slab": {"atoms": 35, "thickness_A": 10.8, "surface_cell": {"a": 4.54, "b": 7.36, "gamma": 90.8}}}, "values": {"surface_energy_J_per_m2": 2.75, "work_function_eV": 4.4, "tensile_surface_stress_averaged_over_directions_N_per_m": 4.5, "outer_atoms_move_out_from_slab_middle_A": {"B": -0.05}}, "ground_state": {"method": "r²SCAN", "program": "dft", "energy_above_hull_meV_per_atom": 0, "magnetic_order": "none"}, "run_times": {"this_property": ["The learned potential PET-OMat, first guess at the structure, which DFT may not use (7 atoms): 8 s on 4 vCPUs (AMD EPYC).", "The learned potential PET-OMat, screening and relaxations of candidate slabs, 3 runs (at most 112 atoms): from 27 s (1 face) to 2.3 min (14 faces) on 16 vCPUs, summing to 3.3 min.", "r²SCAN relaxation in a fixed cell, 4 runs (cell with vacuum): from 10 s (14 atoms, 132 k-points, 5 steps) to 1.8 min (56 atoms, 36 k-points, 7 steps) on 16 vCPUs (AMD EPYC), summing to 3.1 min.", "r²SCAN single point, 8 runs: from 12 s (14 atoms, 306 k-points, cell with vacuum) to 88 s (56 atoms, 72 k-points, cell with vacuum) on 16 vCPUs (AMD EPYC), summing to 4.4 min.", "Together these used 2.9 vCPU-hours.", "These runs were for 4 cuts of its faces together."]}}